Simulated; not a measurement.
{"series": "Crystals in I4/mmm with 2 B, 1 C, 1 La and 2 X in the primitive cell: Hall coefficients", "what_changes": "the element X, and at times its site or the structure's type", "about": "These values are gathered from the members' own records, and the series may have further members that aren't given here. A pair of members is compared in the methods that have both. The methods disagree on it if two put it in opposite orders, each by more than any stated margin, and it's otherwise too close to tell if one is within that margin. Signs are counted likewise. A percentage is null where the mean size is within the margin. Agreement between methods doesn't show that they're right.", "quantities": [{"quantity": "the mean weak-field Hall coefficient at 295 K, for equal mean free paths, in 1e-10 m³/C", "methods_and_checks": ["Plane-wave PAW DFT, on perfect crystals at zero pressure, some of which may really be disordered, or stable only at another pressure or temperature. The main method is r²SCAN. Every method takes the main one's 0 K lattice. The transport is semiclassical, and the scattering isn't calculated: all states are assumed to have equal paths. The mean is a third of the Hall tensor's trace, and is negative for electrons. Our Hall coefficients missed their lab check, which was fixed beforehand for equal paths. In 15 nonmagnetic compounds at room temperature, two of them silicides and none an aluminide, the main method's differed from the measured ones by a median 59%, with one sign wrong, and 5 of 14 elements' signs were wrong too. For equal times the compounds' differed by 57%, with no sign wrong. With the phonons' own scattering they differed by 39%, with no sign wrong, in the 14 that gave a value. Most of the measurements are of films or were read off figures, and three doubtful ones were left out. Other studies of three of our worst misses, which we looked for only afterwards, differ from those used by up to tenfold and lie nearer to ours, so these figures may overstate our errors up to twofold."], "members": [{"member": "LaNi2B2C (I4/mmm)", "note": "In HSE06 the program warned of a possible lower state, with a gap or unpaired spins, though true metals can get that warning too. None was searched for. For a field along at least one axis, the Hall coefficient's sign depends on the scattering.", "r²SCAN": -0.745, "PBEsol": -0.832, "LAK": -0.77, "HSE06": -1.28, "r²SCAN with spin–orbit coupling": -0.774}, {"member": "LaRh2B2C (I4/mmm)", "note": "In HSE06 the program warned of a possible lower state, with a gap or unpaired spins, though true metals can get that warning too. None was searched for.", "r²SCAN": 1.93, "PBEsol": 2.17, "LAK": 1.89, "HSE06": 1.87, "r²SCAN with spin–orbit coupling": 2.16}, {"member": "LaIr2B2C (I4/mmm)", "note": "In HSE06 the program warned of a possible lower state, with a gap or unpaired spins, though true metals can get that warning too. None was searched for.", "r²SCAN": 3.06, "PBEsol": 3.18, "LAK": 3.08, "HSE06": 3.24, "r²SCAN with spin–orbit coupling": 3.24}, {"member": "LaPt2B2C (I4/mmm)", "r²SCAN": -2.43, "PBEsol": -2.59, "LAK": -2.24, "HSE06": -2.34, "r²SCAN with spin–orbit coupling": -1.01}], "agreement": {"margin": 0.05, "all methods": {"on_each_member's_sign": {"agree": 4, "disagree": 0}, "on_each_pair's_order": {"agree": 6, "disagree": 0}}, "PBEsol against r²SCAN": {"on_each_member's_sign": {"agree": 4, "disagree": 0}, "on_each_pair's_order": {"agree": 6, "disagree": 0}, "mean_difference": 0.0283, "mean_absolute_difference_as_percent_of_the_mean_size": 7.4, "mean_absolute_difference_in_changes_between_members_as_percent_of_their_mean_size": 7.3}, "LAK against r²SCAN": {"on_each_member's_sign": {"agree": 4, "disagree": 0}, "on_each_pair's_order": {"agree": 6, "disagree": 0}, "mean_difference": 0.0362, "mean_absolute_difference_as_percent_of_the_mean_size": 3.4, "mean_absolute_difference_in_changes_between_members_as_percent_of_their_mean_size": 3.8}, "HSE06 against r²SCAN": {"on_each_member's_sign": {"agree": 4, "disagree": 0}, "on_each_pair's_order": {"agree": 6, "disagree": 0}, "mean_difference": -0.0812, "mean_absolute_difference_as_percent_of_the_mean_size": 10.6, "mean_absolute_difference_in_changes_between_members_as_percent_of_their_mean_size": 12.0}, "r²SCAN with spin–orbit coupling against r²SCAN": {"on_each_member's_sign": {"agree": 4, "disagree": 0}, "on_each_pair's_order": {"agree": 6, "disagree": 0}, "mean_difference": 0.45, "mean_absolute_difference_as_percent_of_the_mean_size": 22.8, "mean_absolute_difference_in_changes_between_members_as_percent_of_their_mean_size": 23.0}}}, {"quantity": "the mean weak-field Hall coefficient at 295 K, for equal relaxation times, in 1e-10 m³/C", "methods_and_checks": ["Plane-wave PAW DFT, on perfect crystals at zero pressure, some of which may really be disordered, or stable only at another pressure or temperature. The main method is r²SCAN. Every method takes the main one's 0 K lattice. The transport is semiclassical, and the scattering isn't calculated: all states are assumed to have equal times. The mean is a third of the Hall tensor's trace, and is negative for electrons. Our Hall coefficients missed their lab check, which was fixed beforehand for equal paths. In 15 nonmagnetic compounds at room temperature, two of them silicides and none an aluminide, the main method's differed from the measured ones by a median 59%, with one sign wrong, and 5 of 14 elements' signs were wrong too. For equal times the compounds' differed by 57%, with no sign wrong. With the phonons' own scattering they differed by 39%, with no sign wrong, in the 14 that gave a value. Most of the measurements are of films or were read off figures, and three doubtful ones were left out. Other studies of three of our worst misses, which we looked for only afterwards, differ from those used by up to tenfold and lie nearer to ours, so these figures may overstate our errors up to twofold."], "members": [{"member": "LaNi2B2C (I4/mmm)", "note": "In HSE06 the program warned of a possible lower state, with a gap or unpaired spins, though true metals can get that warning too. None was searched for. For a field along at least one axis, the Hall coefficient's sign depends on the scattering.", "r²SCAN": -0.757, "PBEsol": -0.893, "LAK": -0.804, "HSE06": -0.552, "r²SCAN with spin–orbit coupling": -0.721}, {"member": "LaRh2B2C (I4/mmm)", "note": "In HSE06 the program warned of a possible lower state, with a gap or unpaired spins, though true metals can get that warning too. None was searched for.", "r²SCAN": 0.882, "PBEsol": 0.993, "LAK": 0.734, "HSE06": 1.13, "r²SCAN with spin–orbit coupling": 1.08}, {"member": "LaIr2B2C (I4/mmm)", "note": "In HSE06 the program warned of a possible lower state, with a gap or unpaired spins, though true metals can get that warning too. None was searched for.", "r²SCAN": 2.54, "PBEsol": 2.63, "LAK": 2.65, "HSE06": 2.58, "r²SCAN with spin–orbit coupling": 3.15}, {"member": "LaPt2B2C (I4/mmm)", "r²SCAN": -1.47, "PBEsol": -1.73, "LAK": -1.25, "HSE06": -1.42, "r²SCAN with spin–orbit coupling": -0.389}], "agreement": {"margin": 0.05, "all methods": {"on_each_member's_sign": {"agree": 4, "disagree": 0}, "on_each_pair's_order": {"agree": 5, "disagree": 1}}, "PBEsol against r²SCAN": {"on_each_member's_sign": {"agree": 4, "disagree": 0}, "on_each_pair's_order": {"agree": 6, "disagree": 0}, "mean_difference": -0.0488, "mean_absolute_difference_as_percent_of_the_mean_size": 10.6, "mean_absolute_difference_in_changes_between_members_as_percent_of_their_mean_size": 9.8}, "LAK against r²SCAN": {"on_each_member's_sign": {"agree": 4, "disagree": 0}, "on_each_pair's_order": {"agree": 6, "disagree": 0}, "mean_difference": 0.0337, "mean_absolute_difference_as_percent_of_the_mean_size": 9.3, "mean_absolute_difference_in_changes_between_members_as_percent_of_their_mean_size": 9.2}, "HSE06 against r²SCAN": {"on_each_member's_sign": {"agree": 4, "disagree": 0}, "on_each_pair's_order": {"agree": 6, "disagree": 0}, "mean_difference": 0.136, "mean_absolute_difference_as_percent_of_the_mean_size": 9.6, "mean_absolute_difference_in_changes_between_members_as_percent_of_their_mean_size": 5.7}, "r²SCAN with spin–orbit coupling against r²SCAN": {"on_each_member's_sign": {"agree": 4, "disagree": 0}, "on_each_pair's_order": {"agree": 5, "disagree": 1}, "mean_difference": 0.481, "mean_absolute_difference_as_percent_of_the_mean_size": 34.1, "mean_absolute_difference_in_changes_between_members_as_percent_of_their_mean_size": 25.9}}}, {"quantity": "the transverse magnetoresistance at 295 K, in 10 T and for a path of 10 nm, in %", "methods_and_checks": ["Plane-wave PAW DFT, on perfect crystals at zero pressure, some of which may really be disordered, or stable only at another pressure or temperature. The main method is r²SCAN. Every method takes the main one's 0 K lattice. The transport is semiclassical, and the scattering isn't calculated: all states are assumed to have equal paths. It's a mean over three axes at right angles, and has no lab check."], "members": [{"member": "LaNi2B2C (I4/mmm)", "note": "In HSE06 the program warned of a possible lower state, with a gap or unpaired spins, though true metals can get that warning too. None was searched for.", "r²SCAN": 0.64, "PBEsol": 0.62, "LAK": 0.66, "HSE06": 0.34, "r²SCAN with spin–orbit coupling": 0.54}, {"member": "LaRh2B2C (I4/mmm)", "note": "In HSE06 the program warned of a possible lower state, with a gap or unpaired spins, though true metals can get that warning too. None was searched for.", "r²SCAN": 0.98, "PBEsol": 1.0, "LAK": 1.0, "HSE06": 1.1, "r²SCAN with spin–orbit coupling": 0.83}, {"member": "LaIr2B2C (I4/mmm)", "note": "In HSE06 the program warned of a possible lower state, with a gap or unpaired spins, though true metals can get that warning too. None was searched for.", "r²SCAN": 0.95, "PBEsol": 0.87, "LAK": 0.94, "HSE06": 0.93, "r²SCAN with spin–orbit coupling": 0.47}, {"member": "LaPt2B2C (I4/mmm)", "r²SCAN": 1.7, "PBEsol": 1.7, "LAK": 1.6, "HSE06": 1.6, "r²SCAN with spin–orbit coupling": 0.98}], "agreement": {"margin": 0.01, "all methods": {"on_each_member's_sign": {"agree": 4, "disagree": 0}, "on_each_pair's_order": {"agree": 5, "disagree": 1}}, "PBEsol against r²SCAN": {"on_each_member's_sign": {"agree": 4, "disagree": 0}, "on_each_pair's_order": {"agree": 6, "disagree": 0}, "mean_difference": -0.02, "mean_absolute_difference_as_percent_of_the_mean_size": 2.8, "mean_absolute_difference_in_changes_between_members_as_percent_of_their_mean_size": 10.0}, "LAK against r²SCAN": {"on_each_member's_sign": {"agree": 4, "disagree": 0}, "on_each_pair's_order": {"agree": 6, "disagree": 0}, "mean_difference": -0.0175, "mean_absolute_difference_as_percent_of_the_mean_size": 3.5, "mean_absolute_difference_in_changes_between_members_as_percent_of_their_mean_size": 12.1}, "HSE06 against r²SCAN": {"on_each_member's_sign": {"agree": 4, "disagree": 0}, "on_each_pair's_order": {"agree": 6, "disagree": 0}, "mean_difference": -0.075, "mean_absolute_difference_as_percent_of_the_mean_size": 12.6, "mean_absolute_difference_in_changes_between_members_as_percent_of_their_mean_size": 41.7}, "r²SCAN with spin–orbit coupling against r²SCAN": {"on_each_member's_sign": {"agree": 4, "disagree": 0}, "on_each_pair's_order": {"agree": 5, "disagree": 1}, "mean_difference": -0.362, "mean_absolute_difference_as_percent_of_the_mean_size": 34.0, "mean_absolute_difference_in_changes_between_members_as_percent_of_their_mean_size": 68.2}}}]}